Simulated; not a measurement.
{"material": "amorphous Ti₀.₅Zr₀.₅O₁.₇₁N₀.₁₉ on 4H-SiC", "family": "amorphous insulators on GaN and silicon carbide", "design": {"channel": "4H-SiC", "host": "Zr", "guest": "Ti", "share": 0.5, "nitrogen": 0.1}, "what": "one periodic stack of amorphous Ti₀.₅Zr₀.₅O₁.₇₁N₀.₁₉ and 4H-SiC(0001), with two interfaces", "formula": "Ti17Zr17C120H24N8O68Si120", "method": "Quenched from the melt with the learned potential PET-MAD, and partly relaxed in r²SCAN with the channel's inner planes held. The barriers use this stack's line-up, HSE06 edges for the channel, and dielectric-dependent PBE0 edges for the vibrating glass. The channel is two mirrored halves, whose backs are capped with hydrogen and face each other across a gap.", "check_against_measurements": {"summary": "Barriers for holes were compared with 18 photoemission values from three groups, mostly of simple oxides on GaN. A change of insulator within one group's values was 0.63 eV off, against 1.03 eV for predicting no change, but among the metal oxides alone it was hardly better than predicting no change. Barriers for electrons failed the same check (1.6 eV off, no better than no change), and oxynitrides, the interface's own dipole and the other properties are unchecked.", "properties": {"barrier for holes": {"bar": "missed, with an error in a change of 0.63 eV, where 0.5 was allowed and predicting no change gives 1.03", "least_change_taken_as_resolved": "0.65 eV"}}, "failed": {"barrier for electrons": "an error in a change of 1.63 eV, against a bar of 0.50 and 1.60 for predicting no change"}}, "known_limit": "Against 12 measured cases on GaN and SiC, ten of this method's conduction edges were within about 0.8 eV, as often high as low. MgO's was about 3 eV too low, and that of an oxide of Al and Ti 1.5 eV too high. So a change in the barrier for electrons between insulators was no better than predicting none.", "caveats": ["By our own rule, a cell is partly crystallised if its cations' strongest Bragg peak is over half a perfect crystal's. Glassy ones have 0.15 to 0.4 of it, and some lie between.", "The hybrid's gaps of these glasses can miss those of real films by about 2 eV either way. Silica's is 9.9 eV against a measured 8.9 (Afanas'ev and Stesmans, 2000), and MgO's barriers on GaN are 2.3 eV for holes and 0.1 for electrons, against a measured 1.2 and 2.8 (Supardan and colleagues, 2019)."], "quench_ps": 13.8, "partly_crystallised": false, "strongest_bragg_peak_of_the_cations": 0.285, "barriers_ev": {"electrons": -0.582, "holes": 1.682}, "r2scan_gap_at_one_k_point_ev": 1.62, "largest_force_left_ev_angstrom": 0.186, "structure_from_learned_potential": {"lattice_angstrom": [[9.228, 5.328, 0.0], [-9.228, 5.328, 0.0], [0.0, 0.0, 43.693]], "sites_fractional": [["Si", 0.999, 0.5045, 0.6292], ["Si", 0.1607, 0.8379, 0.6257], ["Si", 0.997, 0.0033, 0.6263], ["Si", 0.1651, 0.3363, 0.6247], ["Si", 0.3304, 0.6764, 0.6268], ["Si", 0.3308, 0.1718, 0.6275], ["Si", 0.4993, 0.5019, 0.6277], ["Si", 0.6625, 0.8325, 0.6278], ["Si", 0.495, 0.0021, 0.6282], ["Si", 0.6643, 0.3356, 0.6286], ["Si", 0.8281, 0.6675, 0.6286], ["Si", 0.8295, 0.1668, 0.6273], ["C", 0.162, 0.67, 0.6124], ["C", 0.331, 0.0043, 0.6131], ["C", 0.1658, 0.1699, 0.6118], ["C", 0.3333, 0.5067, 0.6136], ["C", 0.498, 0.8385, 0.613], ["C", 0.4986, 0.3354, 0.6131], ["C", 0.6641, 0.6665, 0.6127], ["C", 0.8295, 0.0009, 0.6128], ["C", 0.6624, 0.1681, 0.6136], ["C", 0.8316, 0.5015, 0.614], ["C", 0.9933, 0.834, 0.6128], ["C", 0.9971, 0.3361, 0.6132], ["Si", 0.1654, 0.6669, 0.5695], ["Si", 0.3335, 0.0011, 0.5697], ["Si", 0.1667, 0.167, 0.5691], ["Si", 0.3341, 0.5018, 0.5698], ["Si", 0.4998, 0.8346, 0.5698], ["Si", 0.5002, 0.3337, 0.5699], ["Si", 0.6665, 0.6663, 0.5698], ["Si", 0.8325, 0.0, 0.5698], ["Si", 0.6655, 0.1668, 0.5701], ["Si", 0.833, 0.5002, 0.5704], ["Si", 0.998, 0.8327, 0.5697], ["Si", 0.999, 0.3338, 0.5698], ["C", 0.1667, 0.5, 0.5553], ["C", 0.3333, 0.8333, 0.5553], ["C", 0.1667, 1.0, 0.5553], ["C", 0.3333, 0.3333, 0.5553], ["C", 0.5, 0.6667, 0.5553], ["C", 0.5, 0.1667, 0.5553], ["C", 0.6667, 0.5, 0.5553], ["C", 0.8333, 0.8333, 0.5553], ["C", 0.6667, 1.0, 0.5553], ["C", 0.8333, 0.3333, 0.5553], ["C", 0.0, 0.6667, 0.5553], ["C", 0.0, 0.1667, 0.5553], ["Si", 0.1667, 0.5, 0.512], ["Si", 0.3333, 0.8333, 0.512], ["Si", 0.1667, 1.0, 0.512], ["Si", 0.3333, 0.3333, 0.512], ["Si", 0.5, 0.6667, 0.512], ["Si", 0.5, 0.1667, 0.512], ["Si", 0.6667, 0.5, 0.512], ["Si", 0.8333, 0.8333, 0.512], ["Si", 0.6667, 1.0, 0.512], ["Si", 0.8333, 0.3333, 0.512], ["Si", 0.0, 0.6667, 0.512], ["Si", 0.0, 0.1667, 0.512], ["C", 0.1667, 0.6667, 0.4975], ["C", 0.3333, 0.0, 0.4975], ["C", 0.1667, 0.1667, 0.4975], ["C", 0.3333, 0.5, 0.4975], ["C", 0.5, 0.8333, 0.4975], ["C", 0.5, 0.3333, 0.4975], ["C", 0.6667, 0.6667, 0.4975], ["C", 0.8333, 0.0, 0.4975], ["C", 0.6667, 0.1667, 0.4975], ["C", 0.8333, 0.5, 0.4975], ["C", 0.0, 0.8333, 0.4975], ["C", 0.0, 0.3333, 0.4975], ["Si", 0.1667, 0.6667, 0.4543], ["Si", 0.3333, 0.0, 0.4543], ["Si", 0.1667, 0.1667, 0.4543], ["Si", 0.3333, 0.5, 0.4543], ["Si", 0.5, 0.8333, 0.4543], ["Si", 0.5, 0.3333, 0.4543], ["Si", 0.6667, 0.6667, 0.4543], ["Si", 0.8333, 0.0, 0.4543], ["Si", 0.6667, 0.1667, 0.4543], ["Si", 0.8333, 0.5, 0.4543], ["Si", 0.0, 0.8333, 0.4543], ["Si", 0.0, 0.3333, 0.4543], ["C", 1.0, 0.5, 0.44], ["C", 0.1667, 0.8333, 0.44], ["C", 0.0, 0.0, 0.44], ["C", 0.1667, 0.3333, 0.44], ["C", 0.3333, 0.6667, 0.44], ["C", 0.3333, 0.1667, 0.44], ["C", 0.5, 0.5, 0.44], ["C", 0.6667, 0.8333, 0.44], ["C", 0.5, 1.0, 0.44], ["C", 0.6667, 0.3333, 0.44], ["C", 0.8333, 0.6667, 0.44], ["C", 0.8333, 0.1667, 0.44], ["Si", 1.0, 0.5, 0.3967], ["Si", 0.1667, 0.8333, 0.3967], ["Si", 0.0, 0.0, 0.3967], ["Si", 0.1667, 0.3333, 0.3967], ["Si", 0.3333, 0.6667, 0.3967], ["Si", 0.3333, 0.1667, 0.3967], ["Si", 0.5, 0.5, 0.3967], ["Si", 0.6667, 0.8333, 0.3967], ["Si", 0.5, 1.0, 0.3967], ["Si", 0.6667, 0.3333, 0.3967], ["Si", 0.8333, 0.6667, 0.3967], ["Si", 0.8333, 0.1667, 0.3967], ["C", 0.1667, 0.6667, 0.3823], ["C", 0.3333, 0.0, 0.3823], ["C", 0.1667, 0.1667, 0.3823], ["C", 0.3333, 0.5, 0.3823], ["C", 0.5, 0.8333, 0.3823], ["C", 0.5, 0.3333, 0.3823], ["C", 0.6667, 0.6667, 0.3823], ["C", 0.8333, 0.0, 0.3823], ["C", 0.6667, 0.1667, 0.3823], ["C", 0.8333, 0.5, 0.3823], ["C", 0.0, 0.8333, 0.3823], ["C", 0.0, 0.3333, 0.3823], ["H", 0.1667, 0.6667, 0.3578], ["H", 0.3333, 0.0, 0.3578], ["H", 0.1667, 0.1667, 0.3578], ["H", 0.3333, 0.5, 0.3578], ["H", 0.5, 0.8333, 0.3578], ["H", 0.5, 0.3333, 0.3578], ["H", 0.6667, 0.6667, 0.3578], ["H", 0.8333, 0.0, 0.3578], ["H", 0.6667, 0.1667, 0.3578], ["H", 0.8333, 0.5, 0.3578], ["H", 0.0, 0.8333, 0.3578], ["H", 0.0, 0.3333, 0.3578], ["Si", 0.0043, 0.5049, 0.9993], ["Si", 0.1721, 0.8345, 0.0014], ["Si", 0.0002, 0.997, 0.999], ["Si", 0.1706, 0.3357, 0.999], ["Si", 0.3356, 0.6711, 0.9994], ["Si", 0.3308, 0.165, 0.9982], ["Si", 0.5007, 0.498, 0.9988], ["Si", 0.6655, 0.8328, 0.0008], ["Si", 0.5063, 0.0048, 0.0017], ["Si", 0.6676, 0.3322, 0.002], ["Si", 0.833, 0.669, 0.9983], ["Si", 0.8379, 0.1674, 0.0007], ["C", 0.1697, 0.6676, 0.0151], ["C", 0.3371, 0.0035, 0.0144], ["C", 0.1653, 0.1659, 0.0136], ["C", 0.3366, 0.5031, 0.0133], ["C", 0.5013, 0.8349, 0.0149], ["C", 0.4988, 0.3316, 0.014], ["C", 0.6655, 0.6656, 0.0139], ["C", 0.8348, 0.9985, 0.014], ["C", 0.6719, 0.169, 0.0157], ["C", 0.835, 0.5023, 0.0136], ["C", 0.0018, 0.8325, 0.014], ["C", 0.0039, 0.3366, 0.0135], ["Si", 0.1672, 0.6666, 0.0578], ["Si", 0.3339, 0.001, 0.0576], ["Si", 0.1663, 0.1663, 0.0571], ["Si", 0.334, 0.5006, 0.057], ["Si", 0.4998, 0.8331, 0.0579], ["Si", 0.4991, 0.3329, 0.0574], ["Si", 0.6662, 0.6661, 0.0573], ["Si", 0.8339, 0.9997, 0.0575], ["Si", 0.6677, 0.1672, 0.0583], ["Si", 0.8341, 0.5009, 0.0572], ["Si", 0.0001, 0.833, 0.0573], ["Si", 0.001, 0.3342, 0.0572], ["C", 0.1667, 0.5, 0.0719], ["C", 0.3333, 0.8333, 0.0719], ["C", 0.1667, 1.0, 0.0719], ["C", 0.3333, 0.3333, 0.0719], ["C", 0.5, 0.6667, 0.0719], ["C", 0.5, 0.1667, 0.0719], ["C", 0.6667, 0.5, 0.0719], ["C", 0.8333, 0.8333, 0.0719], ["C", 0.6667, 1.0, 0.0719], ["C", 0.8333, 0.3333, 0.0719], ["C", 0.0, 0.6667, 0.0719], ["C", 0.0, 0.1667, 0.0719], ["Si", 0.1667, 0.5, 0.1153], ["Si", 0.3333, 0.8333, 0.1153], ["Si", 0.1667, 1.0, 0.1153], ["Si", 0.3333, 0.3333, 0.1153], ["Si", 0.5, 0.6667, 0.1153], ["Si", 0.5, 0.1667, 0.1153], ["Si", 0.6667, 0.5, 0.1153], ["Si", 0.8333, 0.8333, 0.1153], ["Si", 0.6667, 1.0, 0.1153], ["Si", 0.8333, 0.3333, 0.1153], ["Si", 0.0, 0.6667, 0.1153], ["Si", 0.0, 0.1667, 0.1153], ["C", 0.1667, 0.6667, 0.1297], ["C", 0.3333, 0.0, 0.1297], ["C", 0.1667, 0.1667, 0.1297], ["C", 0.3333, 0.5, 0.1297], ["C", 0.5, 0.8333, 0.1297], ["C", 0.5, 0.3333, 0.1297], ["C", 0.6667, 0.6667, 0.1297], ["C", 0.8333, 0.0, 0.1297], ["C", 0.6667, 0.1667, 0.1297], ["C", 0.8333, 0.5, 0.1297], ["C", 0.0, 0.8333, 0.1297], ["C", 0.0, 0.3333, 0.1297], ["Si", 0.1667, 0.6667, 0.1729], ["Si", 0.3333, 0.0, 0.1729], ["Si", 0.1667, 0.1667, 0.1729], ["Si", 0.3333, 0.5, 0.1729], ["Si", 0.5, 0.8333, 0.1729], ["Si", 0.5, 0.3333, 0.1729], ["Si", 0.6667, 0.6667, 0.1729], ["Si", 0.8333, 0.0, 0.1729], ["Si", 0.6667, 0.1667, 0.1729], ["Si", 0.8333, 0.5, 0.1729], ["Si", 0.0, 0.8333, 0.1729], ["Si", 0.0, 0.3333, 0.1729], ["C", 1.0, 0.5, 0.1872], ["C", 0.1667, 0.8333, 0.1872], ["C", 0.0, 0.0, 0.1872], ["C", 0.1667, 0.3333, 0.1872], ["C", 0.3333, 0.6667, 0.1872], ["C", 0.3333, 0.1667, 0.1872], ["C", 0.5, 0.5, 0.1872], ["C", 0.6667, 0.8333, 0.1872], ["C", 0.5, 1.0, 0.1872], ["C", 0.6667, 0.3333, 0.1872], ["C", 0.8333, 0.6667, 0.1872], ["C", 0.8333, 0.1667, 0.1872], ["Si", 1.0, 0.5, 0.2305], ["Si", 0.1667, 0.8333, 0.2305], ["Si", 0.0, 0.0, 0.2305], ["Si", 0.1667, 0.3333, 0.2305], ["Si", 0.3333, 0.6667, 0.2305], ["Si", 0.3333, 0.1667, 0.2305], ["Si", 0.5, 0.5, 0.2305], ["Si", 0.6667, 0.8333, 0.2305], ["Si", 0.5, 1.0, 0.2305], ["Si", 0.6667, 0.3333, 0.2305], ["Si", 0.8333, 0.6667, 0.2305], ["Si", 0.8333, 0.1667, 0.2305], ["C", 0.1667, 0.6667, 0.2449], ["C", 0.3333, 0.0, 0.2449], ["C", 0.1667, 0.1667, 0.2449], ["C", 0.3333, 0.5, 0.2449], ["C", 0.5, 0.8333, 0.2449], ["C", 0.5, 0.3333, 0.2449], ["C", 0.6667, 0.6667, 0.2449], ["C", 0.8333, 0.0, 0.2449], ["C", 0.6667, 0.1667, 0.2449], ["C", 0.8333, 0.5, 0.2449], ["C", 0.0, 0.8333, 0.2449], ["C", 0.0, 0.3333, 0.2449], ["H", 0.1667, 0.6667, 0.2694], ["H", 0.3333, 0.0, 0.2694], ["H", 0.1667, 0.1667, 0.2694], ["H", 0.3333, 0.5, 0.2694], ["H", 0.5, 0.8333, 0.2694], ["H", 0.5, 0.3333, 0.2694], ["H", 0.6667, 0.6667, 0.2694], ["H", 0.8333, 0.0, 0.2694], ["H", 0.6667, 0.1667, 0.2694], ["H", 0.8333, 0.5, 0.2694], ["H", 0.0, 0.8333, 0.2694], ["H", 0.0, 0.3333, 0.2694], ["O", 0.4156, 0.6202, 0.7099], ["O", 0.2057, 0.2415, 0.903], ["O", 0.6249, 0.4973, 0.7165], ["Zr", 0.8382, 0.5121, 0.6947], ["O", 0.8834, 0.917, 0.7774], ["O", 0.8193, 0.6549, 0.6665], ["O", 0.5597, 0.2317, 0.7238], ["N", 0.3089, 0.1588, 0.9587], ["N", 0.659, 0.3343, 0.6691], ["O", 0.372, 0.651, 0.8237], ["Zr", 0.9382, 0.4056, 0.8744], ["Zr", 0.1376, 0.1713, 0.693], ["O", 0.9953, 0.0356, 0.7249], ["O", 0.1696, 0.3405, 0.6628], ["Zr", 0.4374, 0.8579, 0.8097], ["O", 0.109, 0.504, 0.8427], ["Ti", 0.7325, 0.9273, 0.7508], ["Ti", 0.6079, 0.6721, 0.693], ["O", 0.329, 0.1873, 0.6654], ["O", 0.2038, 0.0778, 0.7698], ["O", 0.0827, 0.8182, 0.7247], ["O", 0.8314, 0.4872, 0.8507], ["Ti", 0.4297, 0.2067, 0.8742], ["N", 0.758, 0.9684, 0.8273], ["Zr", 0.1796, 0.5038, 0.6912], ["Zr", 0.189, 0.5084, 0.8002], ["O", 0.6786, 0.8956, 0.9046], ["O", 0.7142, 0.6398, 0.7875], ["O", 0.9832, 0.9476, 0.9025], ["Zr", 0.8079, 0.8328, 0.9303], ["O", 0.0197, 0.5254, 0.9621], ["O", 0.4949, 0.358, 0.905], ["Ti", 0.9625, 0.3056, 0.7484], ["O", 0.2892, 0.0497, 0.8953], ["O", 0.4986, 0.4768, 0.9606], ["Zr", 0.2843, 0.8509, 0.6945], ["O", 0.4136, 0.0377, 0.7913], ["O", 0.2491, 0.8253, 0.8328], ["O", 0.8686, 0.5706, 0.7416], ["Zr", 0.7338, 0.2155, 0.9333], ["O", 0.7109, 0.7799, 0.7288], ["Ti", 0.1481, 0.6629, 0.9332], ["O", 0.8527, 0.325, 0.7183], ["Zr", 0.1561, 0.9651, 0.9318], ["O", 0.0566, 0.7954, 0.7826], ["Zr", 0.2955, 0.6611, 0.8682], ["O", 0.0001, 0.9152, 0.8344], ["Ti", 0.3918, 0.6807, 0.748], ["O", 0.5653, 0.1704, 0.8566], ["O", 0.3125, 0.6896, 0.6641], ["Zr", 0.6733, 0.1506, 0.6952], ["O", 0.9922, 0.9772, 0.9611], ["O", 0.84, 0.1667, 0.9633], ["Ti", 0.0664, 0.6766, 0.7542], ["O", 0.8359, 0.1411, 0.7707], ["O", 0.5725, 0.0613, 0.9089], ["Zr", 0.6864, 0.4924, 0.9343], ["O", 0.1619, 0.855, 0.6628], ["O", 0.0241, 0.4791, 0.7694], ["O", 0.2772, 0.1397, 0.8427], ["O", 0.4875, 0.876, 0.8553], ["O", 0.7018, 0.373, 0.79], ["Ti", 0.4097, 0.138, 0.7551], ["Ti", 0.8098, 0.8214, 0.8178], ["Ti", 0.3196, 0.3151, 0.9378], ["O", 0.1177, 0.5308, 0.9002], ["O", 0.3173, 0.236, 0.7208], ["O", 0.8003, 0.4105, 0.9111], ["O", 0.3399, 0.6932, 0.9619], ["O", 0.2076, 0.6651, 0.7228], ["O", 0.1935, 0.3453, 0.9618], ["O", 0.3314, 0.7787, 0.9081], ["Ti", 0.6831, 0.3481, 0.8311], ["O", 0.0127, 0.0218, 0.663], ["Ti", 0.5673, 0.5529, 0.8711], ["O", 0.3647, 0.9817, 0.7295], ["Ti", 0.2645, 0.3215, 0.7579], ["N", 0.6454, 0.8043, 0.6656], ["O", 0.1083, 0.2906, 0.7862], ["Ti", 0.0319, 0.9307, 0.7513], ["N", 0.0063, 0.5111, 0.6692], ["O", 0.2648, 0.7145, 0.7774], ["O", 0.4828, 0.9996, 0.667], ["O", 0.5375, 0.3892, 0.8469], ["Ti", 0.8935, 0.1509, 0.8138], ["Ti", 0.6715, 0.4934, 0.7644], ["O", 0.6672, 0.3255, 0.964], ["O", 0.1877, 0.8388, 0.964], ["Zr", 0.6768, 0.0411, 0.8688], ["Zr", 0.0997, 0.0996, 0.8698], ["O", 0.8504, 0.2068, 0.8948], ["O", 0.5014, 0.4892, 0.6656], ["N", 0.3478, 0.5154, 0.7679], ["N", 0.128, 0.3336, 0.7243], ["O", 0.0691, 0.7523, 0.9148], ["O", 0.4549, 0.3335, 0.7686], ["O", 0.549, 0.8338, 0.7712], ["O", 0.8183, 0.1637, 0.6644], ["N", 0.8139, 0.6726, 0.9594], ["Zr", 0.199, 0.9591, 0.814], ["Zr", 0.5091, 0.8661, 0.9337], ["O", 0.5299, 0.018, 0.9644], ["O", 0.6579, 0.8332, 0.9627], ["O", 0.7009, 0.6446, 0.9037], ["O", 0.0305, 0.2038, 0.8449], ["O", 0.4112, 0.569, 0.8805], ["Ti", 0.5021, 0.3307, 0.6942], ["O", 0.6767, 0.6923, 0.8448], ["O", 0.6702, 0.0063, 0.7224], ["O", 0.807, 0.2406, 0.8351]]}, "structure_after_r2scan": {"lattice_angstrom": [[9.228, 5.328, 0.0], [-9.228, 5.328, 0.0], [0.0, 0.0, 43.693]], "sites_fractional": [["Si", 0.9985, 0.5016, 0.6288], ["Si", 0.1619, 0.8355, 0.6261], ["Si", 0.9967, 0.0003, 0.6264], ["Si", 0.1646, 0.3325, 0.6246], ["Si", 0.3295, 0.6707, 0.6267], ["Si", 0.3309, 0.169, 0.627], ["Si", 0.4991, 0.4985, 0.6278], ["Si", 0.6627, 0.8299, 0.628], ["Si", 0.4951, 0.9982, 0.6278], ["Si", 0.6638, 0.332, 0.6286], ["Si", 0.8281, 0.6649, 0.6286], ["Si", 0.8296, 0.1641, 0.6272], ["C", 0.1627, 0.6679, 0.6126], ["C", 0.3311, 0.0018, 0.6132], ["C", 0.1651, 0.1667, 0.6118], ["C", 0.3329, 0.5027, 0.6136], ["C", 0.4973, 0.8343, 0.6132], ["C", 0.4987, 0.3329, 0.613], ["C", 0.664, 0.6642, 0.6129], ["C", 0.8296, 0.9985, 0.6129], ["C", 0.6624, 0.1653, 0.6136], ["C", 0.8309, 0.4992, 0.6141], ["C", 0.9942, 0.8316, 0.6132], ["C", 0.9972, 0.3336, 0.6132], ["Si", 0.1655, 0.6665, 0.5696], ["Si", 0.3334, 0.0006, 0.5697], ["Si", 0.1665, 0.1665, 0.5691], ["Si", 0.334, 0.5011, 0.5697], ["Si", 0.4996, 0.8337, 0.5698], ["Si", 0.5002, 0.3333, 0.5698], ["Si", 0.6665, 0.666, 0.5698], ["Si", 0.8324, 0.9994, 0.5698], ["Si", 0.6655, 0.1662, 0.57], ["Si", 0.8328, 0.4997, 0.5703], ["Si", 0.9982, 0.8323, 0.5698], ["Si", 0.9991, 0.3334, 0.5697], ["C", 0.1667, 0.5, 0.5553], ["C", 0.3333, 0.8333, 0.5553], ["C", 0.1667, 1.0, 0.5553], ["C", 0.3333, 0.3333, 0.5553], ["C", 0.5, 0.6667, 0.5553], ["C", 0.5, 0.1667, 0.5553], ["C", 0.6667, 0.5, 0.5553], ["C", 0.8333, 0.8333, 0.5553], ["C", 0.6667, 1.0, 0.5553], ["C", 0.8333, 0.3333, 0.5553], ["C", 0.0, 0.6667, 0.5553], ["C", 0.0, 0.1667, 0.5553], ["Si", 0.1667, 0.5, 0.512], ["Si", 0.3333, 0.8333, 0.512], ["Si", 0.1667, 1.0, 0.512], ["Si", 0.3333, 0.3333, 0.512], ["Si", 0.5, 0.6667, 0.512], ["Si", 0.5, 0.1667, 0.512], ["Si", 0.6667, 0.5, 0.512], ["Si", 0.8333, 0.8333, 0.512], ["Si", 0.6667, 1.0, 0.512], ["Si", 0.8333, 0.3333, 0.512], ["Si", 0.0, 0.6667, 0.512], ["Si", 0.0, 0.1667, 0.512], ["C", 0.1667, 0.6667, 0.4975], ["C", 0.3333, 0.0, 0.4975], ["C", 0.1667, 0.1667, 0.4975], ["C", 0.3333, 0.5, 0.4975], ["C", 0.5, 0.8333, 0.4975], ["C", 0.5, 0.3333, 0.4975], ["C", 0.6667, 0.6667, 0.4975], ["C", 0.8333, 0.0, 0.4975], ["C", 0.6667, 0.1667, 0.4975], ["C", 0.8333, 0.5, 0.4975], ["C", 0.0, 0.8333, 0.4975], ["C", 0.0, 0.3333, 0.4975], ["Si", 0.1667, 0.6667, 0.4543], ["Si", 0.3333, 0.0, 0.4543], ["Si", 0.1667, 0.1667, 0.4543], ["Si", 0.3333, 0.5, 0.4543], ["Si", 0.5, 0.8333, 0.4543], ["Si", 0.5, 0.3333, 0.4543], ["Si", 0.6667, 0.6667, 0.4543], ["Si", 0.8333, 0.0, 0.4543], ["Si", 0.6667, 0.1667, 0.4543], ["Si", 0.8333, 0.5, 0.4543], ["Si", 0.0, 0.8333, 0.4543], ["Si", 0.0, 0.3333, 0.4543], ["C", 1.0, 0.5, 0.44], ["C", 0.1667, 0.8333, 0.44], ["C", 0.0, 0.0, 0.44], ["C", 0.1667, 0.3333, 0.44], ["C", 0.3333, 0.6667, 0.44], ["C", 0.3333, 0.1667, 0.44], ["C", 0.5, 0.5, 0.44], ["C", 0.6667, 0.8333, 0.44], ["C", 0.5, 1.0, 0.44], ["C", 0.6667, 0.3333, 0.44], ["C", 0.8333, 0.6667, 0.44], ["C", 0.8333, 0.1667, 0.44], ["Si", 1.0, 0.5, 0.3967], ["Si", 0.1667, 0.8333, 0.3967], ["Si", 0.0, 0.0, 0.3967], ["Si", 0.1667, 0.3333, 0.3967], ["Si", 0.3333, 0.6667, 0.3967], ["Si", 0.3333, 0.1667, 0.3967], ["Si", 0.5, 0.5, 0.3967], ["Si", 0.6667, 0.8333, 0.3967], ["Si", 0.5, 1.0, 0.3967], ["Si", 0.6667, 0.3333, 0.3967], ["Si", 0.8333, 0.6667, 0.3967], ["Si", 0.8333, 0.1667, 0.3967], ["C", 0.1667, 0.6667, 0.3823], ["C", 0.3333, 0.0, 0.3823], ["C", 0.1667, 0.1667, 0.3823], ["C", 0.3333, 0.5, 0.3823], ["C", 0.5, 0.8333, 0.3823], ["C", 0.5, 0.3333, 0.3823], ["C", 0.6667, 0.6667, 0.3823], ["C", 0.8333, 0.0, 0.3823], ["C", 0.6667, 0.1667, 0.3823], ["C", 0.8333, 0.5, 0.3823], ["C", 0.0, 0.8333, 0.3823], ["C", 0.0, 0.3333, 0.3823], ["H", 0.1667, 0.6667, 0.3578], ["H", 0.3333, 0.0, 0.3578], ["H", 0.1667, 0.1667, 0.3578], ["H", 0.3333, 0.5, 0.3578], ["H", 0.5, 0.8333, 0.3578], ["H", 0.5, 0.3333, 0.3578], ["H", 0.6667, 0.6667, 0.3578], ["H", 0.8333, 0.0, 0.3578], ["H", 0.6667, 0.1667, 0.3578], ["H", 0.8333, 0.5, 0.3578], ["H", 0.0, 0.8333, 0.3578], ["H", 0.0, 0.3333, 0.3578], ["Si", 0.0052, 0.5041, 0.9992], ["Si", 0.1726, 0.8341, 0.001], ["Si", 0.0003, 0.9954, 0.9988], ["Si", 0.1711, 0.3339, 0.9986], ["Si", 0.3354, 0.6697, 0.9996], ["Si", 0.3318, 0.1637, 0.999], ["Si", 0.501, 0.4961, 0.9989], ["Si", 0.6658, 0.831, 0.001], ["Si", 0.5069, 0.0032, 0.0015], ["Si", 0.6686, 0.3307, 0.002], ["Si", 0.8333, 0.6669, 0.9984], ["Si", 0.839, 0.1666, 0.0009], ["C", 0.1698, 0.6673, 0.0149], ["C", 0.3379, 0.0018, 0.0144], ["C", 0.1654, 0.1646, 0.0135], ["C", 0.3367, 0.5016, 0.013], ["C", 0.5017, 0.8336, 0.0149], ["C", 0.5001, 0.3306, 0.0141], ["C", 0.6659, 0.6642, 0.0139], ["C", 0.8352, 0.9974, 0.014], ["C", 0.6725, 0.1677, 0.0156], ["C", 0.8357, 0.5008, 0.0136], ["C", 0.0024, 0.8316, 0.0138], ["C", 0.0051, 0.3359, 0.0133], ["Si", 0.167, 0.6665, 0.0577], ["Si", 0.3341, 0.0007, 0.0576], ["Si", 0.166, 0.166, 0.057], ["Si", 0.3341, 0.5005, 0.057], ["Si", 0.4999, 0.8329, 0.0579], ["Si", 0.4994, 0.3326, 0.0574], ["Si", 0.6661, 0.6657, 0.0573], ["Si", 0.8339, 0.9994, 0.0575], ["Si", 0.6677, 0.1668, 0.0582], ["Si", 0.8342, 0.5007, 0.0572], ["Si", 0.0, 0.8327, 0.0572], ["Si", 0.0013, 0.3341, 0.0571], ["C", 0.1667, 0.5, 0.0719], ["C", 0.3333, 0.8333, 0.0719], ["C", 0.1667, 1.0, 0.0719], ["C", 0.3333, 0.3333, 0.0719], ["C", 0.5, 0.6667, 0.0719], ["C", 0.5, 0.1667, 0.0719], ["C", 0.6667, 0.5, 0.0719], ["C", 0.8333, 0.8333, 0.0719], ["C", 0.6667, 1.0, 0.0719], ["C", 0.8333, 0.3333, 0.0719], ["C", 0.0, 0.6667, 0.0719], ["C", 0.0, 0.1667, 0.0719], ["Si", 0.1667, 0.5, 0.1153], ["Si", 0.3333, 0.8333, 0.1153], ["Si", 0.1667, 1.0, 0.1153], ["Si", 0.3333, 0.3333, 0.1153], ["Si", 0.5, 0.6667, 0.1153], ["Si", 0.5, 0.1667, 0.1153], ["Si", 0.6667, 0.5, 0.1153], ["Si", 0.8333, 0.8333, 0.1153], ["Si", 0.6667, 1.0, 0.1153], ["Si", 0.8333, 0.3333, 0.1153], ["Si", 0.0, 0.6667, 0.1153], ["Si", 0.0, 0.1667, 0.1153], ["C", 0.1667, 0.6667, 0.1297], ["C", 0.3333, 0.0, 0.1297], ["C", 0.1667, 0.1667, 0.1297], ["C", 0.3333, 0.5, 0.1297], ["C", 0.5, 0.8333, 0.1297], ["C", 0.5, 0.3333, 0.1297], ["C", 0.6667, 0.6667, 0.1297], ["C", 0.8333, 0.0, 0.1297], ["C", 0.6667, 0.1667, 0.1297], ["C", 0.8333, 0.5, 0.1297], ["C", 0.0, 0.8333, 0.1297], ["C", 0.0, 0.3333, 0.1297], ["Si", 0.1667, 0.6667, 0.1729], ["Si", 0.3333, 0.0, 0.1729], ["Si", 0.1667, 0.1667, 0.1729], ["Si", 0.3333, 0.5, 0.1729], ["Si", 0.5, 0.8333, 0.1729], ["Si", 0.5, 0.3333, 0.1729], ["Si", 0.6667, 0.6667, 0.1729], ["Si", 0.8333, 0.0, 0.1729], ["Si", 0.6667, 0.1667, 0.1729], ["Si", 0.8333, 0.5, 0.1729], ["Si", 0.0, 0.8333, 0.1729], ["Si", 0.0, 0.3333, 0.1729], ["C", 1.0, 0.5, 0.1872], ["C", 0.1667, 0.8333, 0.1872], ["C", 0.0, 0.0, 0.1872], ["C", 0.1667, 0.3333, 0.1872], ["C", 0.3333, 0.6667, 0.1872], ["C", 0.3333, 0.1667, 0.1872], ["C", 0.5, 0.5, 0.1872], ["C", 0.6667, 0.8333, 0.1872], ["C", 0.5, 1.0, 0.1872], ["C", 0.6667, 0.3333, 0.1872], ["C", 0.8333, 0.6667, 0.1872], ["C", 0.8333, 0.1667, 0.1872], ["Si", 1.0, 0.5, 0.2305], ["Si", 0.1667, 0.8333, 0.2305], ["Si", 0.0, 0.0, 0.2305], ["Si", 0.1667, 0.3333, 0.2305], ["Si", 0.3333, 0.6667, 0.2305], ["Si", 0.3333, 0.1667, 0.2305], ["Si", 0.5, 0.5, 0.2305], ["Si", 0.6667, 0.8333, 0.2305], ["Si", 0.5, 1.0, 0.2305], ["Si", 0.6667, 0.3333, 0.2305], ["Si", 0.8333, 0.6667, 0.2305], ["Si", 0.8333, 0.1667, 0.2305], ["C", 0.1667, 0.6667, 0.2449], ["C", 0.3333, 0.0, 0.2449], ["C", 0.1667, 0.1667, 0.2449], ["C", 0.3333, 0.5, 0.2449], ["C", 0.5, 0.8333, 0.2449], ["C", 0.5, 0.3333, 0.2449], ["C", 0.6667, 0.6667, 0.2449], ["C", 0.8333, 0.0, 0.2449], ["C", 0.6667, 0.1667, 0.2449], ["C", 0.8333, 0.5, 0.2449], ["C", 0.0, 0.8333, 0.2449], ["C", 0.0, 0.3333, 0.2449], ["H", 0.1667, 0.6667, 0.2694], ["H", 0.3333, 0.0, 0.2694], ["H", 0.1667, 0.1667, 0.2694], ["H", 0.3333, 0.5, 0.2694], ["H", 0.5, 0.8333, 0.2694], ["H", 0.5, 0.3333, 0.2694], ["H", 0.6667, 0.6667, 0.2694], ["H", 0.8333, 0.0, 0.2694], ["H", 0.6667, 0.1667, 0.2694], ["H", 0.8333, 0.5, 0.2694], ["H", 0.0, 0.8333, 0.2694], ["H", 0.0, 0.3333, 0.2694], ["O", 0.4293, 0.623, 0.7104], ["O", 0.2087, 0.1981, 0.9034], ["O", 0.6248, 0.4881, 0.7166], ["Zr", 0.8368, 0.5064, 0.6947], ["O", 0.8842, 0.9019, 0.7778], ["O", 0.8161, 0.6499, 0.6668], ["O", 0.5605, 0.2233, 0.7233], ["N", 0.3129, 0.1584, 0.9594], ["N", 0.6593, 0.3277, 0.6692], ["O", 0.371, 0.6369, 0.8234], ["Zr", 0.9374, 0.4002, 0.8742], ["Zr", 0.14, 0.1624, 0.6923], ["O", 0.0057, 0.0278, 0.7257], ["O", 0.1697, 0.334, 0.6628], ["Zr", 0.4382, 0.8433, 0.8087], ["O", 0.106, 0.503, 0.842], ["Ti", 0.7375, 0.9157, 0.7505], ["Ti", 0.6166, 0.6703, 0.6923], ["O", 0.3302, 0.1842, 0.665], ["O", 0.2052, 0.0572, 0.77], ["O", 0.0853, 0.8031, 0.7257], ["O", 0.8242, 0.4755, 0.8506], ["Ti", 0.4198, 0.1911, 0.8767], ["N", 0.7811, 0.9644, 0.8302], ["Zr", 0.1686, 0.4905, 0.6907], ["Zr", 0.1888, 0.4917, 0.8008], ["O", 0.6779, 0.8867, 0.9046], ["O", 0.7121, 0.6227, 0.7874], ["O", 0.98, 0.9363, 0.9016], ["Zr", 0.808, 0.8274, 0.9304], ["O", 0.0207, 0.5245, 0.9619], ["O", 0.4942, 0.3535, 0.9053], ["Ti", 0.9609, 0.2914, 0.7479], ["O", 0.3215, 0.0335, 0.8993], ["O", 0.4979, 0.4715, 0.9607], ["Zr", 0.2898, 0.8388, 0.6939], ["O", 0.4141, 0.0216, 0.7913], ["O", 0.2533, 0.8128, 0.8338], ["O", 0.8682, 0.5565, 0.742], ["Zr", 0.738, 0.2124, 0.9337], ["O", 0.7292, 0.7768, 0.7274], ["Ti", 0.151, 0.6617, 0.9331], ["O", 0.8552, 0.3171, 0.7181], ["Zr", 0.1606, 0.9682, 0.9306], ["O", 0.0553, 0.7769, 0.7838], ["Zr", 0.2933, 0.656, 0.8675], ["O", 0.0036, 0.8991, 0.835], ["Ti", 0.3921, 0.6672, 0.7479], ["O", 0.5635, 0.1652, 0.858], ["O", 0.3101, 0.6762, 0.6645], ["Zr", 0.6719, 0.1397, 0.6949], ["O", 0.9918, 0.9744, 0.9608], ["O", 0.844, 0.1662, 0.9636], ["Ti", 0.0675, 0.6618, 0.7549], ["O", 0.8395, 0.1273, 0.7715], ["O", 0.5807, 0.0547, 0.9092], ["Zr", 0.6868, 0.4873, 0.9343], ["O", 0.1648, 0.8486, 0.6635], ["O", 0.0243, 0.4627, 0.7697], ["O", 0.2666, 0.1145, 0.8453], ["O", 0.4968, 0.8687, 0.8532], ["O", 0.6971, 0.3549, 0.7903], ["Ti", 0.4106, 0.1246, 0.7549], ["Ti", 0.8135, 0.8078, 0.8184], ["Ti", 0.3208, 0.3082, 0.9379], ["O", 0.1158, 0.5273, 0.8998], ["O", 0.3177, 0.2233, 0.7207], ["O", 0.8016, 0.4054, 0.911], ["O", 0.3386, 0.6911, 0.962], ["O", 0.2084, 0.6508, 0.7229], ["O", 0.1941, 0.3399, 0.9612], ["O", 0.3352, 0.7705, 0.9076], ["Ti", 0.6723, 0.3374, 0.8318], ["O", 0.0095, 0.0148, 0.6632], ["Ti", 0.5629, 0.5418, 0.8713], ["O", 0.3728, 0.9684, 0.729], ["Ti", 0.2649, 0.3091, 0.7577], ["N", 0.6476, 0.8042, 0.6661], ["O", 0.1124, 0.2758, 0.7859], ["Ti", 0.031, 0.9145, 0.7514], ["N", 0.0027, 0.5048, 0.6688], ["O", 0.2635, 0.6995, 0.7777], ["O", 0.4845, 0.9925, 0.6667], ["O", 0.5297, 0.38, 0.8465], ["Ti", 0.8962, 0.1456, 0.8143], ["Ti", 0.6717, 0.477, 0.7644], ["O", 0.6701, 0.3231, 0.9639], ["O", 0.1886, 0.8408, 0.9635], ["Zr", 0.6767, 0.0375, 0.8692], ["Zr", 0.0794, 0.0822, 0.8671], ["O", 0.8558, 0.2023, 0.895], ["O", 0.5033, 0.4856, 0.6658], ["N", 0.3482, 0.5014, 0.7675], ["N", 0.1277, 0.3232, 0.7239], ["O", 0.0749, 0.7537, 0.9143], ["O", 0.4528, 0.3158, 0.7686], ["O", 0.5525, 0.819, 0.7709], ["O", 0.818, 0.1595, 0.6643], ["N", 0.8131, 0.6671, 0.9593], ["Zr", 0.2018, 0.9436, 0.8143], ["Zr", 0.5109, 0.8607, 0.934], ["O", 0.5322, 0.0151, 0.9642], ["O", 0.6584, 0.8291, 0.9628], ["O", 0.6964, 0.6365, 0.9038], ["O", 0.0448, 0.2176, 0.8441], ["O", 0.407, 0.558, 0.8798], ["Ti", 0.5021, 0.3233, 0.6939], ["O", 0.6802, 0.6813, 0.8447], ["O", 0.6829, 0.0038, 0.7228], ["O", 0.8016, 0.2254, 0.8355]]}, "definitions": "The barrier for holes is the channel's valence edge less the insulator's, and that for electrons is the insulator's conduction edge less the channel's. By our own rule, the glass's valence edge passes over one filled level for every 20 anions, which in oxides usually puts it 0.2 to 0.7 eV under the highest, and with nitrogen can put it further. Its conduction edge passes over up to as many empty levels that are spread over fewer than ten atoms.", "run_times": ["r²SCAN and HSE06 on the channel's crystal (8 atoms): 8 s on 16 vCPUs (Intel Xeon).", "melt, quench and vibrations of the glass with PET-MAD, 6 runs (99 atoms): 1,446 to 2,014 s each on 4 vCPUs (AMD EPYC).", "r²SCAN relaxation of the glass in the DFT code, 6 runs (99 atoms): 172 to 672 s each on 16 vCPUs (AMD EPYC).", "levels of the glass in the DFT code, once with HSE06 and twice with dielectric-dependent PBE0, 6 runs (99 atoms): 223 to 360 s each on 16 vCPUs (AMD EPYC, Intel Xeon).", "melt and quench of the insulator on the channel with PET-MAD, 10 runs (278 atoms): 1,147 to 1,935 s each on 16 vCPUs (AMD EPYC, Intel Xeon).", "r²SCAN relaxation of the stack in the DFT code, 10 runs (374 atoms): 203 to 492 s each on 16 vCPUs (AMD EPYC)."]}